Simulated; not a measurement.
{"material": "amorphous SiO₂/largely crystalline HfO₂ with an oxide layer of 50% Sr and 50% V", "family": "dipole layers between amorphous silica and largely crystalline hafnia", "design": {"dopant": "V", "codopant": "Sr", "share": 50}, "added_cations_1e14_per_cm2": {"Sr": 3.63, "V": 3.63}, "method": "Learned potentials made this structure. NEP89 quenched the two films, and PET-MAD relaxed them, and then, with every mass set to 25 u, melted the middle of the stack at 5000 K, held it at 3200 K for 4.5 ps, cooled it to 1400 K in 9 ps and then to 100 K, and relaxed it. r²SCAN at 500 eV (PAW, Γ point, dipole correction) then relaxed it for up to 12 steps, towards 0.12 eV/Å. Atoms tagged 0 stayed where the potentials put them, and those tagged 2 moved as one body. The undoped stacks' and crystalline oxides' values were calculated beforehand in the DFT code, with the same PAW files. A threshold shift is the vacuum step of a blank, which is the same stack with a layer of HfO₂, less this stack's.", "check_against_measurements": "This method missed its check: for six elements, differences between mean shifts were 0.32 V off, where 0.25 was allowed and predicting no change gives 0.44. That supports a large change's direction, and not its size. The other quantities are unchecked. Measured with Sr alone, in other stacks: the most negative of five caps of unknown dose (Kirsch et al., Applied Physics Letters, 2008), whose shifts were 0.25 to 0.6 V in size (Sivasubramani et al., VLSI Symposium 2007). No measured shift was compared for V.", "limits": "There is no silicon channel, gate metal or fixed charge, and the layer was put at the interface by hand. The potentials have no explicit long-range electrostatics. PET-MAD's energies favour large dipoles more than r²SCAN's do, so it probably exaggerates differences between layers. The slab's free faces can set its gap. The melt's height is fixed by an assumed volume for each oxide, which the added thickness mostly repeats.", "note": "This is one small glass. Its step scatters from glass to glass by 0.6 to 1.2 V, depending on the layer, so only the mean of many is a prediction. A state's shares are as the DFT code divides it among the atoms, and another division would give other shares.", "zero_of_the_shifts": "The blank only adds HfO₂ to HfO₂, which should shift nothing, yet its vacuum step lies 0.26 ± 0.05 V from that of the stack with no layer, for an unknown cause. So the zero of these shifts is unsure by about that much, and those from the blank were mostly more negative than the measured ones.", "threshold_shift_of_all_cells_V": {"mean": -0.648, "standard_error": 0.08, "cells": 126, "mean_from_the_stack_with_no_layer": -0.387}, "r2SCAN": {"vacuum_step_hafnia_less_silica_eV": -1.503, "slab_gap_eV": 2.354, "highest_filled_state_shares": {"O": 0.94, "Si": 0.04, "Hf": 0.0, "Sr": 0.01, "V": 0.01}, "lowest_empty_state_shares": {"O": 0.28, "Si": 0.0, "Hf": 0.03, "Sr": 0.0, "V": 0.69}, "threshold_shift_V": -0.338, "largest_force_left_eV_per_angstrom": 0.147, "dopants": {"Sr": {"effective_coordination_number": 4.72, "oxygen_bond_angstrom": 2.519, "share_of_its_oxygens_on_Si": 0.41, "share_of_its_oxygens_on_Hf": 0.41}, "V": {"effective_coordination_number": 3.74, "oxygen_bond_angstrom": 1.723, "share_of_its_oxygens_on_Si": 0.25, "share_of_its_oxygens_on_Hf": 0.44}}, "Si_O_Si_bridges": 41, "oxygens_on_one_Si": 14, "O_O_bonds": 0}, "structure_from_the_learned_potentials": {"cell_angstrom": [10.5, 10.5, 30.0], "elements": "O Si O Si O O Si Si O Si O Si O O O O Si O O O O Si Si O O O Si O O O O O Si O O O O Si O O O O Si O O Si Si Si O O O Si O O Si O O O O O O Si Si O O O O O Si Si Si Si O Hf O O Hf O O O Hf Hf O O O Hf O Hf O Hf O O Hf O O O O Hf O O O O O Hf Hf O O Hf Hf O O Hf Hf O Hf O O Hf O O O O O O O O Hf O Hf O Hf O O O O O O Hf O O O Hf Hf Hf O O Sr O O V O O Sr O O V O O O Sr O V V O Sr O", "tags": "0011100001111100010101111001100101010111011010111111001101100000000000111122222221121211112122221211111121212222222221211112222111221212111121111111111111111111111111", "positions_angstrom": [[10.264, 2.8, 5.624], [2.263, 7.018, 7.168], [2.49, 8.663, 13.299], [7.829, 2.347, 10.802], [3.913, 6.353, 11.174], [3.798, 2.827, 8.413], [10.419, 5.594, 7.663], [8.931, 3.667, 6.132], [3.517, 6.931, 6.165], [6.426, 9.715, 12.812], [4.307, 10.435, 10.693], [3.362, 3.386, 9.868], [9.07, 4.762, 12.585], [6.706, 9.626, 11.192], [2.628, 7.058, 8.748], [5.298, 7.05, 7.989], [6.586, 6.3, 8.581], [6.565, 1.491, 10.322], [7.691, 7.498, 8.646], [8.642, 6.49, 10.81], [1.378, 5.684, 6.985], [9.392, 2.729, 16.058], [5.276, 0.524, 17.522], [9.154, 2.111, 9.915], [0.418, 0.522, 11.035], [4.754, 1.205, 6.471], [3.985, 2.627, 6.808], [7.612, 3.939, 10.571], [0.494, 2.738, 12.432], [5.816, 10.239, 8.442], [1.142, 0.468, 6.254], [6.658, 0.617, 13.643], [9.658, 3.0, 8.694], [4.609, 3.824, 10.894], [2.437, 2.69, 6.26], [6.424, 5.444, 12.33], [10.167, 6.987, 8.44], [7.894, 5.233, 11.507], [2.542, 4.725, 9.622], [6.324, 0.8, 16.288], [7.506, 3.908, 5.346], [2.032, 9.1, 10.865], [5.788, 0.034, 10.096], [3.308, 9.922, 7.564], [2.056, 1.945, 15.187], [5.055, 7.336, 6.401], [0.652, 9.66, 10.172], [9.078, 7.459, 9.556], [6.171, 5.834, 10.018], [8.377, 2.22, 12.338], [9.77, 8.779, 10.223], [5.179, 5.337, 11.178], [1.452, 8.335, 6.66], [1.031, 9.946, 8.66], [2.514, 6.254, 10.183], [2.394, 2.34, 10.625], [5.306, 8.948, 6.178], [1.294, 6.509, 11.143], [7.423, 8.816, 13.789], [5.923, 6.235, 5.536], [10.247, 4.506, 8.846], [1.723, 9.815, 7.238], [6.281, 4.722, 6.107], [6.855, 5.044, 7.596], [4.933, 3.802, 6.179], [8.547, 2.899, 7.515], [9.44, 5.187, 6.442], [0.447, 2.175, 8.108], [0.943, 2.064, 6.539], [4.836, 10.209, 7.136], [1.418, 1.621, 11.674], [9.519, 3.205, 12.955], [9.15, 4.886, 19.036], [7.748, 3.56, 18.699], [0.602, 6.428, 24.591], [0.596, 8.869, 24.652], [9.351, 2.481, 24.229], [2.347, 6.477, 22.632], [4.097, 6.426, 24.589], [2.348, 1.229, 22.648], [2.347, 7.723, 24.221], [2.254, 1.593, 20.5], [5.875, 4.462, 18.33], [9.348, 9.202, 22.839], [5.493, 6.178, 16.059], [5.85, 2.481, 24.23], [4.072, 10.41, 21.097], [5.759, 1.055, 20.449], [1.124, 7.669, 20.238], [2.426, 6.094, 20.291], [5.845, 6.481, 22.631], [3.673, 5.803, 18.364], [0.6, 5.064, 23.114], [2.348, 3.947, 22.832], [7.599, 8.87, 24.654], [0.599, 3.626, 24.648], [4.141, 2.419, 20.496], [9.348, 7.725, 24.222], [5.252, 1.907, 18.402], [3.883, 7.73, 20.418], [9.426, 2.355, 18.757], [7.8, 8.923, 16.624], [0.44, 2.468, 20.68], [0.475, 3.776, 19.075], [4.098, 10.316, 23.13], [0.733, 10.455, 21.091], [9.351, 6.477, 22.635], [9.191, 6.402, 20.438], [7.6, 10.317, 23.132], [5.85, 3.952, 22.835], [7.6, 1.184, 24.607], [2.349, 2.479, 24.23], [0.598, 10.316, 23.131], [9.352, 3.947, 22.83], [7.602, 5.064, 23.111], [0.602, 1.182, 24.607], [4.097, 8.868, 24.65], [9.275, 1.116, 20.424], [4.1, 1.182, 24.606], [6.02, 10.127, 18.722], [4.34, 5.32, 20.978], [7.527, 0.009, 21.023], [7.617, 7.855, 20.464], [5.85, 9.206, 22.842], [7.602, 3.626, 24.645], [5.849, 1.233, 22.648], [5.848, 7.724, 24.221], [0.431, 5.282, 20.924], [7.831, 8.972, 18.744], [6.102, 7.178, 18.536], [4.098, 5.063, 23.113], [2.348, 9.202, 22.839], [1.873, 4.597, 14.692], [9.349, 1.228, 22.649], [1.067, 5.722, 18.245], [7.597, 6.429, 24.585], [3.925, 0.144, 16.78], [3.858, 3.512, 18.702], [2.39, 10.499, 19.216], [2.357, 4.126, 19.94], [4.098, 3.624, 24.646], [7.75, 10.415, 15.316], [2.38, 9.128, 20.574], [5.758, 6.767, 20.634], [7.464, 5.372, 20.923], [10.057, 6.57, 15.884], [7.671, 6.826, 15.189], [9.296, 7.429, 18.54], [7.362, 2.355, 20.237], [5.243, 5.978, 17.67], [0.288, 3.328, 16.766], [8.07, 3.373, 16.714], [4.319, 1.08, 14.561], [9.503, 3.279, 14.539], [3.518, 3.657, 16.65], [3.146, 9.634, 12.132], [9.264, 10.232, 18.986], [9.315, 1.09, 15.878], [2.076, 2.377, 18.444], [1.414, 0.283, 17.109], [4.815, 9.468, 13.045], [1.976, 3.458, 15.875], [0.168, 7.0, 17.416], [1.114, 8.313, 17.175], [1.135, 6.552, 13.435], [2.46, 0.738, 12.638]]}, "structure_after_r2SCAN": {"cell_angstrom": [10.5, 10.5, 30.0], "elements": "O Si O Si O O Si Si O Si O Si O O O O Si O O O O Si Si O O O Si O O O O O Si O O O O Si O O O O Si O O Si Si Si O O O Si O O Si O O O O O O Si Si O O O O O Si Si Si Si O Hf O O Hf O O O Hf Hf O O O Hf O Hf O Hf O O Hf O O O O Hf O O O O O Hf Hf O O Hf Hf O O Hf Hf O Hf O O Hf O O O O O O O O Hf O Hf O Hf O O O O O O Hf O O O Hf Hf Hf O O Sr O O V O O Sr O O V O O O Sr O V V O Sr O", "tags": "0011100001111100010101111001100101010111011010111111001101100000000000111122222221121211112122221211111121212222222221211112222111221212111121111111111111111111111111", "positions_angstrom": [[10.264, 2.8, 5.624], [2.263, 7.018, 7.168], [2.156, 8.703, 13.327], [7.776, 2.28, 10.711], [3.899, 6.313, 11.137], [3.798, 2.827, 8.413], [10.419, 5.594, 7.663], [8.931, 3.667, 6.132], [3.517, 6.931, 6.165], [6.145, 9.384, 12.559], [4.257, 10.52, 10.744], [3.326, 3.364, 9.861], [9.051, 4.641, 12.437], [6.592, 9.452, 10.991], [2.628, 7.058, 8.748], [5.298, 7.05, 7.989], [6.586, 6.3, 8.581], [6.522, 1.436, 10.258], [7.691, 7.498, 8.646], [8.634, 6.446, 10.78], [1.378, 5.684, 6.985], [8.896, 2.432, 15.842], [4.916, 0.305, 17.103], [9.156, 2.09, 9.897], [0.425, 0.457, 11.028], [4.754, 1.205, 6.471], [3.985, 2.627, 6.808], [7.55, 3.876, 10.477], [0.403, 2.622, 12.448], [5.816, 10.239, 8.442], [1.142, 0.468, 6.254], [6.181, 0.284, 13.419], [9.658, 3.0, 8.694], [4.588, 3.798, 10.877], [2.437, 2.69, 6.26], [6.412, 5.367, 12.305], [10.167, 6.987, 8.44], [7.864, 5.163, 11.405], [2.532, 4.711, 9.58], [6.06, 0.634, 16.008], [7.506, 3.908, 5.346], [2.035, 8.981, 10.801], [5.696, 0.012, 10.065], [3.308, 9.922, 7.564], [1.679, 1.792, 14.911], [5.055, 7.336, 6.401], [0.655, 9.61, 10.16], [9.071, 7.448, 9.55], [6.185, 5.824, 10.025], [8.251, 2.09, 12.254], [9.761, 8.755, 10.226], [5.156, 5.308, 11.149], [1.452, 8.335, 6.66], [1.031, 9.946, 8.66], [2.495, 6.227, 10.171], [2.336, 2.366, 10.652], [5.306, 8.948, 6.178], [1.269, 6.442, 11.133], [7.215, 8.551, 13.501], [5.923, 6.235, 5.536], [10.247, 4.506, 8.846], [1.723, 9.815, 7.238], [6.281, 4.722, 6.107], [6.855, 5.044, 7.596], [4.933, 3.802, 6.179], [8.547, 2.899, 7.515], [9.44, 5.187, 6.442], [0.447, 2.175, 8.108], [0.943, 2.064, 6.539], [4.836, 10.209, 7.136], [1.404, 1.561, 11.687], [9.394, 3.072, 12.872], [8.654, 4.491, 18.534], [7.16, 3.191, 18.485], [0.042, 5.814, 24.053], [0.037, 8.256, 24.114], [8.792, 1.868, 23.692], [1.788, 5.863, 22.094], [3.538, 5.813, 24.051], [1.789, 0.616, 22.11], [1.788, 7.109, 23.683], [1.764, 1.082, 19.998], [5.397, 4.307, 18.061], [8.788, 8.588, 22.301], [4.946, 5.772, 15.536], [5.291, 1.868, 23.692], [3.488, 9.866, 20.552], [5.251, 0.558, 19.996], [0.486, 7.147, 19.835], [1.831, 5.596, 19.806], [5.286, 5.867, 22.093], [3.068, 5.395, 17.888], [0.041, 4.45, 22.576], [1.789, 3.334, 22.295], [7.04, 8.256, 24.116], [0.04, 3.012, 24.11], [3.625, 1.894, 20.096], [8.789, 7.112, 23.684], [4.944, 1.65, 18.073], [3.294, 7.144, 19.994], [8.817, 1.968, 18.415], [7.25, 8.586, 16.296], [-0.047, 1.894, 20.186], [-0.077, 3.311, 18.668], [3.539, 9.702, 22.592], [0.208, 9.877, 20.562], [8.792, 5.864, 22.097], [8.727, 5.947, 19.924], [7.04, 9.704, 22.594], [5.291, 3.338, 22.297], [7.041, 0.57, 24.069], [1.79, 1.865, 23.692], [0.039, 9.702, 22.593], [8.793, 3.334, 22.293], [7.043, 4.45, 22.574], [0.043, 0.568, 24.069], [3.537, 8.254, 24.112], [8.75, 0.623, 19.938], [3.541, 0.568, 24.068], [5.471, 9.768, 18.266], [3.826, 4.653, 20.361], [6.985, -0.638, 20.444], [7.03, 7.221, 19.959], [5.29, 8.592, 22.305], [7.043, 3.013, 24.107], [5.29, 0.62, 22.11], [5.289, 7.11, 23.683], [-0.137, 4.721, 20.445], [7.261, 8.576, 18.39], [5.356, 6.925, 17.999], [3.539, 4.45, 22.575], [1.788, 8.588, 22.301], [1.477, 4.425, 14.858], [8.79, 0.614, 22.111], [0.55, 5.311, 17.877], [7.038, 5.815, 24.047], [3.602, 0.028, 16.272], [3.472, 3.195, 18.47], [1.83, 10.058, 18.651], [1.796, 3.61, 19.572], [3.539, 3.011, 24.108], [7.377, 10.099, 15.028], [1.813, 8.623, 19.983], [5.222, 6.116, 20.053], [6.938, 4.719, 20.358], [9.596, 6.264, 15.493], [7.198, 6.482, 14.803], [8.798, 7.065, 18.094], [6.871, 1.832, 19.959], [4.618, 5.644, 17.149], [-0.204, 2.939, 16.568], [7.527, 3.024, 16.464], [4.186, 1.57, 14.419], [9.116, 3.172, 14.42], [3.374, 3.245, 16.34], [3.02, 9.488, 12.163], [8.739, 9.8, 18.482], [8.924, 0.806, 15.515], [1.709, 2.082, 17.867], [1.17, -0.148, 16.439], [4.615, 8.79, 12.702], [1.648, 3.131, 15.869], [-0.301, 6.625, 17.036], [0.722, 7.894, 16.809], [0.892, 6.355, 13.412], [2.474, 0.705, 12.619]]}, "run_times": ["melt and quench of 2 cells with the learned potential PET-MAD, 64 runs (166 atoms): 2,007 to 5,670 s each on 4 vCPUs (AMD EPYC, Intel Xeon).", "r²SCAN relaxation, 128 runs (166 atoms): 115 to 1,144 s each on 16 vCPUs (AMD EPYC, Intel Xeon).", "HSE06 single point, 4 runs (166 atoms): 723 to 1,045 s each on 16 vCPUs (AMD EPYC, Intel Xeon)."]}